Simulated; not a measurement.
{"formula": "Sr2PtGa", "space_group": "P2_1/m", "property": "plasma frequency and Fermi velocity", "method": {"name": "r²SCAN", "program": "The DFT code and BoltzTraP2 26.3.1", "known_error": "In our tests on 28 metals, its plasma frequencies missed the measured ones by 13% in the median and were mostly too high, most of all in the magnets Fe and FeSn, at 1.7 and 2.6 times the measured."}, "notes": ["BoltzTraP2 interpolated the bands from 1826 irreducible k-points. The sums over the Fermi surface are at 300 K, without spin–orbit coupling. The plasma frequency is Drude's, unscreened. All electrons are taken to have one mean free path λ, which isn't calculated. Correlations that make electrons heavier are left out.", "These are the figures of the magnetic order that is given, and can change much with that order."], "caution": "The crystal's structure or ground state is in some doubt; see the notes after the results.", "structure": {"cell": {"a": 6.066, "b": 4.392, "c": 8.995, "beta": 104.56}, "sites": [["Sr", "2e", 0.2061, 0.25, 0.4265], ["Sr", "2e", 0.7255, 0.25, 0.93], ["Pt", "2e", 0.1679, 0.25, 0.7764], ["Ga", "2e", 0.6657, 0.25, 0.275]], "relaxed_in": "r²SCAN", "starting_structure": "a calculated one from the Alexandria database"}, "values": {"plasma_frequency_eV": 3.23, "rms_fermi_velocity_1e5_m_per_s": 4.84, "resistivity_times_mean_free_path_1e-16_ohm_m2": 25.8, "lowest_plasma_frequency_eV": 1.76, "highest_plasma_frequency_eV": 4.7, "resistivity_times_mean_free_path_along_best_axis_1e-16_ohm_m2": 13.5, "resistivity_times_mean_free_path_along_worst_axis_1e-16_ohm_m2": 67.1, "spin_polarisation_of_current_percent": -20}, "ground_state": {"method": "r²SCAN", "program": "dft", "energy_above_hull_meV_per_atom": 11, "magnetic_order": "ferromagnetic", "kind_of_order_is_decided_in_this_method": false}, "notes_on_the_results": {"notes": ["The plasma frequency is 4.70 eV along b, 2.49 at 7° from [101] and 1.76 at 16° from [10−1], with a root mean square of 3.23.", "The resistivity times λ is 13.5 × 10⁻¹⁶ Ω m² along b, 36.4 at 9° from [101] and 67.1 at 14° from [10−1], with a harmonic mean of 25.8.", "The mean plasma frequency is 2.04 eV for the majority spin and 2.51 eV for the minority spin, which add in squares. In these sums the two spins have 0.22 and 0.27 states per eV and atom, with root-mean-square velocities of 4.57 and 5.04 × 10⁵ m/s. With one relaxation time, the current's spin polarisation is 20%, in favour of the minority spin.", "The remaining notes are on the crystal's structure and ground state.", "The magnetic order is undecided, since the lowest states are too close to rank with confidence. DFT often gives a metal weak moments that the real one lacks, so this one's may not be real."]}, "run_times": {"this_property": ["r²SCAN single point with band energies, 8 runs (8 atoms, 384 k-points, spin-polarised): from 31 s (bands at 248 k-points) to 53 s (bands at 913 k-points) on 16 vCPUs (AMD EPYC), summing to 5.2 min.", "BoltzTraP2, band interpolation and Boltzmann transport, 4 runs (8 atoms, 11 bands): from 5 s (95 irreducible k-points) to 24 s (1,826 irreducible k-points) on 4 vCPUs, summing to 43 s.", "Together these used 86 vCPU-minutes."]}}